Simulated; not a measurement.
{"formula": "Cu4O3", "space_group": "I4_1/amd", "property": "the gap in a hybrid made for molecules, with unscreened exchange at long range", "method": {"name": "a long-range corrected hybrid, starting from the crystal as relaxed in r²SCAN", "program": "dft", "settings": {"hybrid": "CAM-B3LYP"}, "run_in": "CAM-B3LYP", "as_run": ["The DFT code calculated the crystal as relaxed in r²SCAN, with no atom moved and in its magnetic order, in CAM-B3LYP, which has 19% exact exchange at short range and 65% at long range, with parameters fitted to molecules."], "in_general": "CAM-B3LYP (Yanai et al., 2004) and LC-ωPBE (Vydrov and Scuseria, 2006) lack a crystal's screening. Spin–orbit coupling and zero-point motion are left out. Allowing for those, in our tests CAM-B3LYP's gaps were 1 to 3 eV too wide in semiconductors and main-group oxides, and LC-ωPBE's 4 to 5, reaching 5 and 7 with partly filled d shells. CAM-B3LYP was within about 1 eV in alkali halides and alkaline-earth fluorides. The DFT code gives the levels and the moments. Our own scripts find the band edges, taking levels between the k-mesh's points from a like hybrid of shorter range."}, "notes": ["The DFT code calculated the crystal as relaxed in r²SCAN, with no atom moved and in its magnetic order, in CAM-B3LYP, which has 19% exact exchange at short range and 65% at long range, with parameters fitted to molecules."], "structure": {"origin_choice": 2, "cell": {"a": 5.799, "c": 9.846}, "sites": [["Cu", "8c", 0, 0, 0], ["Cu", "8d", 0, 0, 0.5], ["O", "4a", 0, 0.75, 0.125], ["O", "8e", 0, 0.25, 0.1366]], "relaxed_in": "r²SCAN", "starting_structure": "a measured one from the Crystallography Open Database"}, "values": {"band_gap_by_CAM-B3LYP_in_eV": 5.7}, "notes_on_the_results": {"notes": ["Band gap (CAM-B3LYP): 5.70 eV, direct. That is in the zone of the magnetic cell, which is twice as large as the crystal's primitive cell and folds its bands. r²SCAN's own gap is 0.60 eV, and its least direct gap is 0.72 eV.", "Moments in CAM-B3LYP: Cu1 0.71 (0.57 before) μB, with a net moment of 0.00 μB per formula unit."]}, "run_times": {"this_calculation": ["CAM-B3LYP single point (28 atoms, 32 k-points, spin-polarised): 18 min on 16 vCPUs (Intel Xeon).", "The DFT code, double-range-separated hybrid single point with band energies (28 atoms, 32 k-points, bands at 1 k-point, spin-polarised): 6.9 min on 32 vCPUs (Intel Xeon).", "Together these used 8.5 vCPU-hours."]}}